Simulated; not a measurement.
{"formula": "VF3", "space_group": "C2/c", "property": "relaxed structure and formation energy", "method": {"name": "r²SCAN+U (U = 1 eV on V)", "program": "dft", "known_error": "On oxides and halides with a U in our tests, it missed measured formation enthalpies by 0.03 eV per atom and volumes by 1% on average. Its competing phases and elements may have used any of our builds. Put on one zero, their energies agreed within 0.13 meV per atom in nine of ten, but about one magnetic run in fifty ended in another state."}, "notes": ["The hull is built from a list of measured and predicted phases of these elements, in the same method. Most of those were relaxed by a learned potential and then loosely by DFT, which in a few left the potential's cell as it was.", "The energies of the metals with a U, and of O₂, F₂ and Cl₂, each have a shift that is fitted to measured formation enthalpies.", "In our tests on fluorides of Cr and Co, the method favoured the metal's higher valence by about 0.2 eV per metal atom, which bears on the energy above the hull.", "A label such as F1 counts that element's sites, in the structure's order.", "The crystal's structure is within 0.1 Å of space group R-3c.", "The formation energy is relative to V's fitted energy and F₂'s fitted energy.", "In our tests on five chlorides and bromides, the gap in r²SCAN with a U was up to 1.5 eV too narrow. We have tested no fluoride, whose gap may be several eV too narrow.", "r²SCAN+U can choose the wrong magnetic order, or give one to a crystal that really has none.", "With a U, an order of the d orbitals can distort a crystal far more than it really does."], "caution": "Some of these results are doubtful; see the notes after them.", "values": {"formation_energy_eV_per_atom": -3.193, "energy_above_hull_meV_per_atom": 0, "band_gap_eV": 1.27, "gap_is_direct": true, "least_direct_gap_eV": 1.27, "density_g_per_cm3": 3.57, "volume_Å3_per_atom": 12.55, "magnetic_order": "ferromagnetic", "kind_of_order_is_decided_in_this_method": false, "net_moment_μB_per_formula_unit": 2.0, "dimensions_of_bonding": 3, "is_polar": false, "nearest_neighbours_Å": {"V–F": 1.91}, "neighbours": {"V": "6 F (2 at 1.91, 2 at 1.94 and 2 at 1.97 Å) [VF₆ octahedron]", "F1": "2 V at 1.94 Å (145° apart)", "F2": "2 V at 1.91 and 1.97 Å (144° apart)"}, "shortest_distances_of_other_pairs_Å": {"V–V": 3.69}, "lowest_mixture_of_other_formulas": [{"formula": "V2F7", "space_group": "Imma", "share_of_atoms": 0.562, "formation_energy_eV_per_atom": -3.071, "structure_is_from": "the Materials Project"}, {"formula": "V2F5", "space_group": "C2/c", "share_of_atoms": 0.438, "formation_energy_eV_per_atom": -3.06, "structure_is_by_analogy": true}], "energy_above_that_mixture_meV_per_atom": -127}, "measured": ["Measured at an unlisted temperature, in space group R-3c: a = 5.168 Å and c = 13.438 Å (Daniel et al., Materials Research Bulletin, 1990; COD 1000468). The relaxed volume is 3.1% smaller. The relaxed crystal is less symmetric than the measured one: its cell's shape differs by strains of up to 1.2%, and its atoms are displaced by up to 0.10 Å.", "Measured on VF3 (R-3c): density 3.363 g/cm³ (292 K).", "Measured on VF3 (R-3c): density 3.36 g/cm³ (293 K, pyknometry).", "Measured on VF3 (rhombohedral, R-3c): density 3360 kg/m³.", "Measured on VF3 (R-3c): formation enthalpy -1297 kJ/mol (298.15 K).", "Measured on VF3 (R-3c): formation enthalpy -319 kcal/mol, or -3.46 eV/atom (298 K).", "Measured on VF3 (R-3c): formation enthalpy -3.3606 eV/atom (298.15 K).", "Measured on VF3 (R-3c): volume 12.95 Å³/atom (diffraction)."], "structure": {"cell": {"a": 8.758, "b": 5.115, "c": 5.327, "beta": 122.69}, "sites": [["V", "4c", 0.25, 0.25, 0], ["F", "4e", 0, 0.6361, 0.25], ["F", "8f", 0.1937, 0.0658, 0.2527]], "relaxed_in": "r²SCAN+U (U = 1 eV on V)", "before_relaxation": {"source": "a calculated one from the Open Quantum Materials Database", "space_group": "R-3m", "cell": {"a": 5.344, "c": 6.686}, "sites": [["V", "3a", 0, 0, 0], ["F", "9d", 0.5, 0, 0.5]]}}, "notes_on_the_results": {"notes": ["A learned potential took the first steps in at least one of the crystal's relaxations, and DFT finished the one that gave this structure. No distortion of lower symmetry was looked for, except any that an order of spins or orbitals brings, so the crystal may be unstable against one.", "The crystal's relaxation began in space group R-3m with 4 atoms in the primitive cell, and didn't keep that symmetry.", "Through its 6 F, V shares corners with 6 V (V–F–V 144 to 145°).", "Another structure of this formula, one from the Materials Project in space group Pnma, lies 1 meV per atom above the crystal, which counts as a tie, and its volume is about 2% larger.", "The magnetic order is undecided, since an order that lay near or below parallel spins in rougher runs has no final run on this structure.", "The gap depends on the magnetic order: on the k-points of the final runs in r²SCAN+U, an order with opposed spins at +11.9 meV per V has a gap about 0.4 eV wider than the given order's.", "Occupations of the d shells' natural orbitals, out of 1 for each spin, with U = 1 eV on V: V, majority 0.98 × 2, 0.21, 0.18, 0.14 and minority 0.18, 0.16, 0.09, 0.07, 0.06.", "The electrons with a U may settle in several states, and this is the lowest that a search found in this cell. The orbitals with a U have less symmetry than the starting structure, and the atoms were free to follow.", "The band gap is direct, at Γ. Both edges of the gap belong to the majority spin. The conduction bands are as low at a point near k = (0.15, 0.25, −0.15), to within 0.01 eV. Here k is in the reciprocal axes of the conventional cell."]}, "run_times": {"relaxation_and_ground_state": ["The learned potential PET-OMat, first guess at the structure, which DFT may not use (4 atoms): 12 s on 4 vCPUs (AMD EPYC).", "r²SCAN+U single point, 18 runs: from 5 s (4 atoms, 256 k-points, light settings) to 22 s (8 atoms, 96 k-points, spin-polarised) on 4 vCPUs (AMD EPYC), summing to 2.6 min.", "r²SCAN+U single point, 3 runs (8 atoms, spin-polarised): from 5 s (48 k-points, light settings) to 18 s (384 k-points) on 16 vCPUs (Intel Xeon), summing to 33 s.", "r²SCAN+U search for the lowest filling of the orbitals, 5 runs (spin-polarised, light settings): from 3 s to 90 s (both of those: 8 atoms, 3×3×3 k-mesh) on 4 vCPUs (AMD EPYC), summing to 3.1 min.", "r²SCAN+U search for the lowest filling of the orbitals (8 atoms, 3×3×3 k-mesh, spin-polarised, light settings): 4 s on 16 vCPUs (Intel Xeon).", "r²SCAN+U relaxation, 5 runs (spin-polarised): from 9 s (4 atoms, 196 k-points, 4 steps) to 1.7 min (8 atoms, 72 k-points, 25 steps) on 4 vCPUs (AMD EPYC), summing to 2.4 min.", "r²SCAN+U relaxation, 11 runs (8 atoms, spin-polarised): from 7 s (7×7×7 k-mesh, 2 steps) to 37 s (96 k-points, 12 steps) on 16 vCPUs, summing to 3.6 min.", "r²SCAN+U single point with band energies, 2 runs (8 atoms, 384 k-points, spin-polarised): 8 s (bands at 29 k-points) and 9 s (bands at 150 k-points) on 16 vCPUs (Intel Xeon).", "Together these used 1.7 vCPU-hours."]}}